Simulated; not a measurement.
{"formula": "Ca2Sn3O8", "space_group": "P6_3mc", "property": "elastic stiffness", "method": {"name": "r²SCAN, from the stresses under strains of about 1% with the atoms relaxed, at 0 K", "program": "dft", "known_error": "In our tests of r²SCAN on semiconductors and insulators without moments, the bulk modulus was typically 6% from the measured one (167 crystals), and the shear modulus 4%, mostly too high (57)."}, "notes": ["The constants are the independent ones, in Voigt's notation, with x along a and y in the plane of a and b.", "The first three moduli are a polycrystal's, as Hill's means of Reuss's and Voigt's bounds, and they give the sound speeds and the Debye temperature. The hydrostatic bulk modulus is a single crystal's, in the limit of zero pressure. The minimum conductivity is Cahill's estimate of what vibrations alone would carry in the same solid fully disordered, at high temperature, and isn't the crystal's.", "An elastically stable crystal can still have unstable vibrations.", "The values leave out spin–orbit coupling.", "The remaining notes are on the crystal's structure and ground state.", "The gap in r²SCAN is typically 20 to 30% too narrow, by our tests."], "caution": "The crystal's structure or ground state is in some doubt; see the notes after the results.", "structure": {"cell": {"a": 6.391, "c": 10.432}, "sites": [["Ca", "2b", "1/3", "2/3", 0], ["Ca", "2b", "1/3", "2/3", 0.3845], ["Sn", "6c", 0.1643, 0.8357, 0.6693], ["O", "2a", 0, 0, 0.065], ["O", "2b", "1/3", "2/3", 0.7772], ["O", "6c", 0.161, 0.839, 0.2626], ["O", "6c", 0.4765, 0.5235, 0.5597]], "relaxed_in": "r²SCAN", "starting_structure": "a calculated one from the Alexandria database"}, "values": {"bulk_modulus_GPa": 115, "shear_modulus_GPa": 38.2, "young_modulus_GPa": 103, "poisson_ratio": 0.35, "elastically_stable": true, "elastic_constants_GPa": {"C11": 220, "C12": 108, "C13": 79.9, "C33": 122, "C44": 25.5}, "density_g_per_cm3": 5.08, "hydrostatic_bulk_modulus_GPa": 108, "bulk_modulus_bounds_GPa": [108, 122], "shear_modulus_bounds_GPa": [35.5, 40.9], "universal_anisotropy_index": 0.9, "bulk_over_shear_modulus": 3.01, "young_moduli_along_x_y_z_GPa": [149, 149, 83.0], "linear_compressibilities_along_x_y_z_per_TPa": [1.54, 1.54, 6.18], "longitudinal_sound_speed_km_per_s": 5.72, "transverse_sound_speed_km_per_s": 2.74, "mean_sound_speed_km_per_s": 3.08, "debye_temperature_K": 379, "minimum_lattice_thermal_conductivity_W_per_m_K": 1.1}, "ground_state": {"method": "r²SCAN", "program": "dft", "energy_above_hull_meV_per_atom": 81, "magnetic_order": "none"}, "notes_on_the_results": {"notes": ["The remaining notes are on the crystal's structure and ground state.", "Another structure of this formula, one from the Materials Project in space group C2/m, lies 65 meV per atom below the crystal."]}, "run_times": {"this_property": ["r²SCAN relaxation in a fixed cell for the elastic constants, 5 runs (26 atoms, 75 k-points): from 15 s (4 steps) to 39 s (5 steps) on 16 vCPUs (AMD EPYC), summing to 1.9 min."]}}